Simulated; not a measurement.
{"formula": "SrAg3In2", "space_group": "P6_3/mmc", "property": "electric field gradients and quadrupole couplings", "method": {"name": "r²SCAN", "program": "dft", "known_error": "In our tests on 74 crystals, 83 quadrupole couplings of various elements lay typically 10% from the measured ones, and within 25% four times in five, though small ones can be far off."}, "notes": ["The gradients are for atoms at rest. Vzz is the tensor's principal value of largest size. A coupling is the size of eQVzz/h, for the isotope's tabulated quadrupole moment Q (Stone, IAEA, INDC(NDS)-0833, 2021). A site's number counts its element's sites in the structure's order.", "Spin–orbit coupling is left out, which can move the gradients at and beside In. In our tests it moved some heavy elements' by next to nothing, and Bi's in Bi₂Se₃ by over half."], "caution": "Some of these results are doubtful; see the notes after them.", "values": {"sites": {"Sr": {"Vzz_1e21_V_per_m2": -1.65, "asymmetry": 0.0, "isotope": "87Sr", "quadrupole_coupling_size_MHz": 12.1, "highest_NQR_line_MHz": 2.02}, "Ag1": {"Vzz_1e21_V_per_m2": 2.87, "asymmetry": 0.0}, "Ag2": {"Vzz_1e21_V_per_m2": 4.75, "asymmetry": 0.0}, "In": {"Vzz_1e21_V_per_m2": 7.62, "asymmetry": 0.0, "Vzz_axis": "along c (towards a neighbouring Ag)", "isotope": "115In", "quadrupole_coupling_size_MHz": 142, "highest_NQR_line_MHz": 23.7}}}, "structure": {"cell": {"a": 4.767, "c": 14.66}, "sites": [["Sr", "2b", 0, 0, 0.25], ["Ag", "2a", 0, 0, 0], ["Ag", "4f", "1/3", "2/3", 0.0943], ["In", "4f", "1/3", "2/3", 0.6013]], "relaxed_in": "r²SCAN", "starting_structure": "a calculated one from the Alexandria database"}, "ground_state": {"method": "r²SCAN", "program": "dft", "energy_above_hull_meV_per_atom": 64, "magnetic_order": "none"}, "notes_on_the_results": {"notes": ["At In, a coarser mesh of k-points changes the gradient by 12%.", "By Löwdin's projections, In's p orbital along the axis of Vzz holds 0.77 electrons, and the two across it 0.88 each on average. These counts move charge from anions to cations, so they compare only between sites with like neighbours, and to about 0.03 electron. In our tests an imbalance of under 0.2 electron followed the gradient poorly.", "At Sr, Ag1 and Ag2, a coarser mesh of k-points may change the gradient by up to a quarter, or by 0.04 × 10²¹ V/m² where it is small.", "The remaining notes are on the crystal's structure and ground state.", "The crystal's relaxation moved far from the starting structure."]}, "run_times": {"this_property": ["r²SCAN single point with electric field gradients (12 atoms, 980 k-points): 28 s on 16 vCPUs (Intel Xeon).", "r²SCAN single point with electric field gradients (12 atoms, 484 k-points): 17 s on 4 vCPUs (AMD EPYC).", "r²SCAN single point (12 atoms, 484 k-points): 28 s on 4 vCPUs (AMD EPYC).", "Together these used 10 vCPU-minutes."]}}